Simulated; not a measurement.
{"material": "amorphous Hf₈₄Mg₁₆ oxynitride with 21% N", "nominal_atomic_percent": {"Hf": 31.52, "Mg": 6.0, "N": 13.12, "O": 49.36}, "how_its_cells_were_made": "The learned potential PET-MAD-S 1.6 cooled 6 melts of about 101 atoms (starting temperature 4200 to 4500 K) at 93 to 300 K/ps, with its pressure corrected to DFT's, to 45% of their starting temperature, and then to 300 K in a few ps. VASP, in r²SCAN+rVV10 without spin, then relaxed each glass's atoms and volume at 0 K. Springs kept the hot anions from pairing. So fast a quench leaves more disorder than a real glass has, and the composition may really crystallise or unmix.", "cell": "Number 2 of 6. One cell's values scatter about the glass's.", "atoms_in_the_cell": {"Hf": 30, "Mg": 6, "N": 12, "O": 48}, "structure": {"method": "A learned potential's quench, last relaxed in r²SCAN+rVV10 by our DFT code.", "cubic_cell_side_angstrom": 10.627, "positions_angstrom": {"Hf": [[7.59, 3.77, 6.6], [6.39, 2.48, 1.65], [7.89, 1.01, 4.28], [0.92, 8.0, 7.38], [9.57, 7.28, 2.65], [0.04, 8.01, 10.39], [4.7, 10.16, 3.0], [2.89, 0.0, 6.96], [6.39, 6.52, 7.8], [1.62, 2.45, 3.56], [4.73, 2.46, 4.37], [2.97, 6.18, 9.05], [8.92, 6.61, 5.72], [0.68, 4.78, 0.99], [3.85, 7.61, 5.77], [2.32, 0.29, 1.49], [1.42, 5.29, 5.43], [0.63, 9.97, 4.68], [8.82, 9.64, 7.04], [8.16, 1.92, 9.41], [10.48, 2.17, 6.38], [8.0, 5.46, 0.31], [9.3, 4.06, 3.69], [2.89, 3.12, 7.22], [7.51, 9.64, 1.09], [2.2, 7.48, 2.63], [0.79, 0.32, 9.44], [6.07, 0.83, 7.15], [5.5, 7.3, 0.68], [3.89, 4.52, 1.75]], "Mg": [[4.27, 9.43, 9.66], [6.31, 5.63, 3.73], [10.22, 4.9, 8.23], [9.73, 1.39, 1.76], [5.53, 3.96, 9.3], [6.59, 8.52, 4.87]], "N": [[2.1, 9.08, 5.95], [10.23, 9.23, 8.58], [8.79, 7.95, 0.78], [1.08, 6.82, 9.1], [6.01, 1.09, 3.27], [9.75, 0.33, 5.74], [7.91, 4.98, 4.9], [9.18, 2.88, 7.85], [5.31, 3.88, 3.13], [6.31, 6.03, 9.78], [3.36, 1.5, 3.03], [0.74, 6.77, 1.42]], "O": [[0.04, 6.17, 6.69], [1.05, 9.61, 0.43], [8.18, 2.6, 2.7], [4.14, 1.65, 6.47], [2.77, 9.33, 2.9], [2.31, 9.67, 8.64], [6.12, 8.83, 2.34], [7.11, 0.94, 0.47], [9.89, 4.98, 10.17], [8.19, 7.67, 4.06], [0.1, 3.11, 2.16], [10.4, 5.92, 4.19], [1.62, 1.19, 5.33], [1.85, 1.49, 0.03], [1.59, 1.45, 7.84], [7.59, 7.95, 6.76], [4.12, 10.29, 0.93], [0.7, 0.69, 2.9], [9.73, 1.07, 10.39], [0.38, 3.55, 4.82], [5.91, 4.74, 7.19], [4.6, 7.41, 7.67], [3.77, 7.56, 10.25], [8.86, 2.6, 5.16], [6.68, 5.99, 1.78], [2.16, 4.33, 2.71], [6.39, 2.43, 8.37], [4.7, 10.26, 7.9], [8.59, 10.54, 2.7], [6.2, 8.92, 10.34], [10.12, 8.44, 5.91], [7.71, 0.23, 8.28], [7.12, 10.32, 5.71], [3.99, 6.54, 2.02], [0.4, 8.48, 3.35], [3.71, 4.27, 8.53], [2.52, 6.37, 6.89], [2.56, 6.65, 4.4], [9.18, 5.29, 2.03], [4.69, 9.38, 4.89], [1.1, 3.94, 7.18], [5.5, 6.85, 5.03], [7.56, 3.5, 0.07], [2.49, 4.91, 0.11], [4.93, 3.34, 0.49], [3.02, 3.73, 5.28], [6.45, 2.25, 5.62], [8.34, 5.56, 7.52]]}}, "density": {"method": "The volume that VASP's r²SCAN+rVV10 gave after the learned potential's quench.", "known_error": "It was 4% from the measured density (root mean square) in 45 oxide glasses and dense films.", "g_per_cm3": 8.9}, "thermal_conductivity": {"method": "Calculated by the harmonic theory of Allen and Feldman, in r²SCAN+rVV10 without spin, by our plane-wave PAW DFT code. That relaxed the cell's atoms again at its volume, to 0.003 eV/Å, and found its force constants by perturbation theory, at 500 eV and Γ. They were interpolated to 4×4×4 wavevectors, with the long-ranged forces of the Born charges. A mode's diffusivity sums its couplings to the others by the heat flux, and we gave that sum's delta function a Gaussian's standard deviation of 1.2 meV, which is four spacings of the lower half of the modes. The modes have Bose–Einstein statistics, and the structure is frozen at every temperature. Anharmonicity, the long free paths of sound waves, any electrons' heat and a film's interfaces are left out.", "known_error": "It usually reads low, and it failed its check on films. For about 55 bulk oxide glasses at room temperature, it gave a median 0.8 of the measured value, and 0.65 to 1.1 for eight in ten. About a quarter of those were measured as diffusivities, which we multiplied by our own heat capacities. For 19 oxide and nitride films the median was 0.8 too, but that range was 0.5 to 1.6, and it predicted the changes between one laboratory's films no better than assuming none. In–Zn and In–Ga–Zn oxides read 0.45 to 0.75, and no oxide of Hf or Zr could be checked. Other temperatures are nearly unchecked, and the cold values can be much lower still, as Si₃N₄'s was at 100 K.", "cautions": ["Some of these results are doubtful; see the notes after them."], "at_300_k_w_per_m_k": 0.783, "along_x_y_and_z_at_300_k_w_per_m_k": [0.787, 0.777, 0.784], "by_temperature_w_per_m_k": {"100 K": 0.376, "150 K": 0.523, "200 K": 0.638, "250 K": 0.722, "300 K": 0.783, "400 K": 0.859, "500 K": 0.902, "600 K": 0.927}, "notes_on_the_results": {"cautions": ["In this cell, the Bragg reflections are near or over our limit for a glass, so there may be some crystalline order."]}}, "dielectric_response": {"method": "Perturbation theory in r²SCAN+rVV10 by our DFT code, on a shifted 2×2×2 mesh, with the ions' part from the harmonic modes at Γ. One soft mode can dominate that part in a cell.", "known_error": "These weren't themselves checked against measurements. In 356 oxide cells both constants were a median 2% above those of a method in VASP, whose static constant erred by about 25% against measured oxides. That one was 1.6 to 1.8 times too high for five of nine films with much La or Zr, and only 0.4 to 0.6 of the four highest measured constants, those of Nb₂O₅, SrTa₂O₆, LaLuO₃ and a bismuth borate.", "electronic_dielectric_constant": 4.68, "static_dielectric_constant": 18.9, "mean_born_charges_e": {"Hf": 4.75, "Mg": 2.27, "N": -3.08, "O": -2.48}}, "notes_on_the_results": {"remarks": ["1 of the 6 melts showed Bragg peaks at first, and ended amorphous only when cooled again, faster."]}, "run_times": ["r²SCAN+rVV10 relaxation, perturbation theory with a field and Allen–Feldman sums in our DFT code (96 atoms): 749 s on 16 vCPUs (AMD EPYC)."]}